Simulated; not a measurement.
{"formula": "Hf2ZrNiPd3As4", "space_group": "Pm", "property": "electric field gradients and quadrupole couplings", "method": {"name": "r²SCAN", "program": "our DFT code", "known_error": "In our tests on 74 crystals, 83 quadrupole couplings of various elements lay typically 10% from the measured ones, and within 25% four times in five, though small ones can be far off."}, "notes": ["The gradients are for atoms at rest. Vzz is the tensor's principal value of largest size. A coupling is the size of eQVzz/h, for the isotope's tabulated quadrupole moment Q (Stone, IAEA, INDC(NDS)-0833, 2021). A site's number counts its element's sites in the structure's order.", "Spin–orbit coupling is left out, which can move the gradients at and beside Hf. In our tests it moved some heavy elements' by next to nothing, and Bi's in Bi₂Se₃ by over half.", "The gradient at Ni is less sure than the known error says. In our repeats of gradients over 0.3 × 10²¹ V/m² that passed our other checks, our DFT code's and VASP's sizes differed by over a quarter at 17 of 48 sites of Ni and 12 of 44 of Ir, against 4% of all others."], "caution": "Some of these results are doubtful; see the notes after them.", "values": {"sites": {"Hf1": {"Vzz_1e21_V_per_m2": -6.2, "asymmetry": 0.12, "isotope": "177Hf", "quadrupole_coupling_size_MHz": 505, "highest_NQR_line_MHz": 108}, "Hf2": {"Vzz_1e21_V_per_m2": 11.2, "asymmetry": 0.51, "isotope": "177Hf", "quadrupole_coupling_size_MHz": 917, "highest_NQR_line_MHz": 191}, "Zr": {"Vzz_1e21_V_per_m2": -3.18, "asymmetry": 0.39, "isotope": "91Zr", "quadrupole_coupling_size_MHz": 13.5, "highest_NQR_line_MHz": 3.94}, "Ni": {"Vzz_1e21_V_per_m2": 4.04, "asymmetry": 0.3, "isotope": "61Ni", "quadrupole_coupling_size_MHz": 15.8, "highest_NQR_line_MHz": 8.04}, "Pd1": {"Vzz_1e21_V_per_m2": null}, "Pd2": {"Vzz_1e21_V_per_m2": null}, "Pd3": {"Vzz_1e21_V_per_m2": null}, "As1": {"Vzz_1e21_V_per_m2": -13.4, "asymmetry": 0.87, "Vzz_axis": "towards a neighbouring Zr", "isotope": "75As", "quadrupole_coupling_size_MHz": 101, "highest_NQR_line_MHz": 56.5}, "As2": {"Vzz_1e21_V_per_m2": 2.57, "asymmetry": 0.94, "Vzz_axis": "at 44° to its shortest bond (to Pd)", "isotope": "75As", "quadrupole_coupling_size_MHz": 19.3, "highest_NQR_line_MHz": 11.0}, "As3": {"Vzz_1e21_V_per_m2": 7.71, "asymmetry": 0.28, "Vzz_axis": "at 13° to its shortest bond (to Ni)", "isotope": "75As", "quadrupole_coupling_size_MHz": 58.0, "highest_NQR_line_MHz": 29.4}, "As4": {"Vzz_1e21_V_per_m2": 11.8, "asymmetry": 0.22, "Vzz_axis": "towards a neighbouring Pd", "isotope": "75As", "quadrupole_coupling_size_MHz": 88.9, "highest_NQR_line_MHz": 44.8}}}, "structure": {"cell": {"a": 6.584, "b": 3.877, "c": 7.587, "beta": 90.27}, "sites": [["Hf", "1a", 0, 0, 0], ["Hf", "1b", 0.0766, 0.5, 0.6212], ["Zr", "1a", 0.5051, 0, 0.1304], ["Ni", "1b", 0.1685, 0.5, 0.2538], ["Pd", "1a", 0.3863, 0, 0.744], ["Pd", "1a", 0.915, 0, 0.3718], ["Pd", "1b", 0.6891, 0.5, 0.8682], ["As", "1a", 0.3024, 0, 0.4245], ["As", "1a", 0.7903, 0, 0.6818], ["As", "1b", 0.2827, 0.5, 0.9506], ["As", "1b", 0.7873, 0.5, 0.1934]], "relaxed_in": "r²SCAN", "starting_structure": "a calculated one from the Open Quantum Materials Database"}, "ground_state": {"method": "r²SCAN", "program": "our DFT code", "energy_above_hull_meV_per_atom": 16, "magnetic_order": "none"}, "notes_on_the_results": {"notes": ["In 10²¹ V/m², Vzz comes out as −4.09 (asymmetry 0.65) at Pd1, −3.34 (asymmetry 0.02) at Pd2 and +2.61 (asymmetry 0.54) at Pd3. That isn't given as a value, since it's what is left of large parts that cancel, on which our codes have disagreed.", "By Löwdin's projections, As1's p orbital along the axis of Vzz holds 1.34 electrons, and the two across it 1.23 each on average; As3's p orbital along the axis of Vzz holds 1.27 electrons, and the two across it 1.31 each on average; As4's p orbital along the axis of Vzz holds 1.20 electrons, and the two across it 1.31 each on average. These counts move charge from anions to cations, so they compare only between sites with like neighbours, and to about 0.03 electron. In our tests an imbalance of under 0.2 electron followed the gradient poorly.", "At Hf1, Hf2, Zr and Ni, a coarser mesh of k-points may change the gradient by up to a quarter, or by 0.04 × 10²¹ V/m² where it is small.", "Where the asymmetry is near 1, Vzz's sign and axis say little."]}, "run_times": {"this_property": ["Our DFT code, r²SCAN single point with electric field gradients, 2 runs (11 atoms): 26 s (448 k-points) and 54 s (924 k-points) on 16 vCPUs (AMD EPYC).", "Our DFT code, r²SCAN single point (11 atoms, 448 k-points): 44 s on 16 vCPUs (AMD EPYC).", "Together these used 33 vCPU-minutes."]}}